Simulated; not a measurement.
{"what": "Modifying a surface, as before an etch: O replaced by 2 F, on bare tetragonal SrTiO₃(001), TiO₂-ended", "coverage": "3 exchanges in the cell, which is 2.5 per nm², or 3/4 for each (1×1) cell of the unreconstructed face (a tetragonal cell, with twice the cubic one's area)", "series": "The coverage changes, through 1, 3, 6, 9 and 12 in the cell.", "method": "Plane-wave PAW DFT in our DFT code, with a smooth cutoff centred on 570 eV, a Γ-centred 2×2 mesh, a dipole correction, and Gaussian smearing of 0.02 eV, extrapolated to zero. Slabs and gases were relaxed in r²SCAN+rVV10. RPBE, rev-vdW-DF2 and HSE06 are single points on the r²SCAN+rVV10 structures and lattice, and of those only rev-vdW-DF2 has dispersion. The cell keeps the untreated lattice, so a modified layer can be strained. Energies have no zero-point, thermal or spin–orbit terms, and none is a barrier. Each slab's energy had a search for lower electronic states, spin-polarised ones included (a lighter one in HSE06). Each gas is the lowest of a few shapes, in each functional's own lowest spin, which needn't be the measured ground state.", "starting_surface": "Sr₁₆Ti₂₄O₆₄, over 121.1 Å². The slab was cut from the bulk crystal, with 5 planes, of which the lowest 2 are held. Its back is bare and relaxed. This slab is the plain cut of the crystal's low-temperature form, and leaves out any reconstruction of the real face.", "search": "Basin hopping with short anneals, on the learned potentials PET-MAD-XS and PET-MAD-S (1.6), which have no spin, tried 6,549 structures, with the added atoms on the surface, in its bonds and beneath it. From the lowest, 200 more were tried on another learned potential. The lowest structures at a lower coverage (repeated at other sites) and with other added elements were also tried here, first on a learned potential. The surface's own atoms could move, but none was added or lost beyond the exchange, which fixes only the net composition. A structure didn't count if a molecule had come off, if two like added atoms had bonded, if one lay among the held atoms, or if it stood over 6 Å above the starting top. DFT calculated 20 of them and relaxed 17, with PET-MAD-S choosing the optimiser's steps. The lowest in this cell needn't be the real surface's form, nor one that it can reach.", "known_errors": "This surface's values haven't been checked against measurements. On elemental metals, r²SCAN+rVV10 overbound 14 measured adatoms by a mean 12% of their bonds (0.41 eV), and RPBE erred by 5%. Against nine measured enthalpies of reactions among main-group gases, the bare electronic energies were off by a mean 2% (0.16 eV) in r²SCAN+rVV10, 8% in RPBE, 5% in rev-vdW-DF2 and 2% in HSE06. Against four of tungsten's fluorides, which also lack spin–orbit coupling, r²SCAN+rVV10 overbound by a mean 7% (0.9 eV). Removal energies haven't been checked against measurements, and aren't etch rates. They can jump by several eV between coverages, with how well the hole heals. Of about 1,600 whose remaining atoms another calculation also reached, a fifth were over 10% lower with the rest in its lowest known form. RPBE's removal energies can be far below the others'. In one test each on Si, TiN and HfO₂, relaxing the slabs in RPBE at its own volume raised them by 1, 5 and 19% (up to 0.65 eV), which closed under a fifth of that difference. A second search, twice as hard and from another seed, ended over 0.05 eV a cell above or below the first in 3 of 78 plain overlayers, and in 33 of 76 rebuilt layers. Those 33 differed by a median 3% of the mean reaction energy (0.04 eV), and four by over 10%. On the same structures and one k-point, VASP differed from our DFT code by a mean 0.7% in both 173 reaction energies (0.01 eV) and 100 removal energies (0.03 eV).", "lowest_structure_in_r²SCAN+rVV10": "The added atoms lie on the surface, and break none of its back bonds.", "reaction_energies_eV (negative is downhill)": [{"reaction": "O(surface) + 2 HF(g) → 2 F(surface) + H₂O(g)", "mean_from_the_starting_surface": {"r²SCAN+rVV10": -2.55, "RPBE": -2.1, "rev-vdW-DF2": -2.29, "HSE06": -2.38}, "methods_on_its_sign": "they agree", "mean_from_1_to_3_in_the_cell": {"r²SCAN+rVV10": -2.52, "RPBE": -2.06, "rev-vdW-DF2": -2.27, "HSE06": -2.33}}, {"reaction": "O(surface) + F₂(g) → 2 F(surface) + 1/2 O₂(g)", "mean_from_the_starting_surface": {"r²SCAN+rVV10": -5.69, "RPBE": -5.14, "rev-vdW-DF2": -5.29, "HSE06": -5.58}, "methods_on_its_sign": "they agree"}], "taking_off_an_atom": {"about": "The energy to take one atom of the surface into the gas, alone or with ligands from within 5 Å. PET-MAD-S ranked up to 12 unlike atoms that have enough within that reach, mostly with only their own and the nearest others, and DFT relaxed what the easiest of those left behind. That had no further search, so each value is an upper bound on its reaction's energy in this cell. A lone atom was taken from a modified site. Bonds and moves are net changes, since a like atom can drop into the hole. Only these products were tried.", "from_this_surface": [{"leaves_as": "SrF₂(g)", "its_unpaired_electrons_in_r²SCAN+rVV10": 0, "energy_eV": {"r²SCAN+rVV10": 5.27, "RPBE": 2.9, "rev-vdW-DF2": 4.63, "HSE06": 4.2}, "methods_on_the_sign": "they agree", "bonds_cut": {"Sr–O": 8, "Ti–F": 2}, "its_ligands": "It had none of its 2 ligands, and took 2 from other atoms.", "atoms_tried": 8, "largest_move_of_the_rest_Å": 0.34}, {"leaves_as": "TiF₄(g)", "its_unpaired_electrons_in_r²SCAN+rVV10": 0, "energy_eV": {"r²SCAN+rVV10": 5.87, "RPBE": 3.23, "rev-vdW-DF2": 5.06, "HSE06": 4.63}, "methods_on_the_sign": "they agree", "bonds_cut": {"Ti–O": 3, "Sr–F": 4, "Ti–F": 3}, "its_ligands": "It had 3 of its 4 ligands, and took 1 from other atoms.", "atoms_tried": 6, "largest_move_of_the_rest_Å": 0.39}]}, "the_modified_layer": {"about": "All in r²SCAN+rVV10, as means over each group. For the surface's own atoms, two numbers are the values before and after the modification. Bonds are judged by distance. A back bond joins two of the starting surface's atoms, other than H and terminal groups, and counts as broken once it's 25% longer or another atom has gone into it. ICOHP (more negative for a stronger covalent bond, and not a bond energy) and the bond order ICOBI come from our DFT code's own, still provisional projection, and compare only between bonds of the same elements. Bader's charges are left out where their basins are in doubt. Löwdin's depend on the projection, and show only trends.", "added_atoms": [{"atoms": "3 F, bonded to 2 Sr and 2 Ti", "height_over_those_Å": 0.78, "Bader_charge_e": -0.81, "Löwdin_charge_e": -0.62, "F–Sr": {"length_Å": 2.593, "range_Å": [2.56, 2.65], "ICOHP_eV": -0.6, "ICOBI": 0.06}, "F–Ti": {"length_Å": 2.152, "range_Å": [2.13, 2.19], "ICOHP_eV": -2.09, "ICOBI": 0.23}}, {"atoms": "3 F, bonded to 1 Ti", "height_over_those_Å": 1.75, "Bader_charge_e": -0.62, "Löwdin_charge_e": -0.41, "F–Ti": {"length_Å": 1.768, "ICOHP_eV": -6.18, "ICOBI": 0.9}}], "lowest_and_highest_added_atom_over_the_starting_top_Å": [-0.14, 1.95], "mean_distance_to_the_nearest_like_added_atom_Å": {"F": 2.76}, "the_surface's_atoms": [{"atoms": "2 Sr, bonded to 1 F of the added atoms", "rise_Å": -0.05, "Bader_charge_e": [1.62, 1.63], "change_of_Löwdin_charge_e": 0.0, "back_bonds_an_atom": {"before": 8.0, "kept": 7.0, "lost_in_the_exchange": 1.0, "new": {"O": 1.5}}, "kept_back_bonds": {"to": "O", "length_Å": [2.691, 2.711], "ICOHP_eV": [-0.58, -0.55], "ICOBI": [0.065, 0.061]}}, {"atoms": "2 Sr, bonded to 2 F of the added atoms", "rise_Å": -0.03, "Bader_charge_e": [1.62, 1.64], "change_of_Löwdin_charge_e": 0.0, "back_bonds_an_atom": {"before": 8.0, "kept": 6.0, "lost_in_the_exchange": 2.0, "new": {"O": 0.5}}, "kept_back_bonds": {"to": "O", "length_Å": [2.706, 2.703], "ICOHP_eV": [-0.56, -0.57], "ICOBI": [0.062, 0.064]}}, {"atoms": "2 Ti, bonded to 1 F of the added atoms", "rise_Å": -0.01, "Bader_charge_e": [2.29, 2.28], "change_of_Löwdin_charge_e": 0.02, "back_bonds_an_atom": {"before": 5.0, "kept": 4.0, "lost_in_the_exchange": 1.0}, "kept_back_bonds": {"to": "O", "length_Å": [1.946, 1.876], "ICOHP_eV": [-4.63, -5.53], "ICOBI": [0.731, 0.911]}}, {"atoms": "2 Ti, bonded to 2 F of the added atoms", "rise_Å": 0.28, "Bader_charge_e": [2.29, 2.38], "change_of_Löwdin_charge_e": 0.11, "back_bonds_an_atom": {"before": 5.0, "kept": 4.0, "lost_in_the_exchange": 1.0}, "kept_back_bonds": {"to": "O", "length_Å": [1.926, 1.968], "ICOHP_eV": [-4.85, -4.4], "ICOBI": [0.779, 0.676]}}, {"atoms": "1 Ti, bonded to 3 F of the added atoms", "rise_Å": 0.25, "Bader_charge_e": [2.29, 2.37], "change_of_Löwdin_charge_e": 0.11, "back_bonds_an_atom": {"before": 5.0, "kept": 3.0, "lost_in_the_exchange": 2.0}, "kept_back_bonds": {"to": "O", "length_Å": [1.853, 1.915], "ICOHP_eV": [-5.68, -5.1], "ICOBI": [0.949, 0.821]}}], "broken_back_bonds_in_the_cell": 0}, "levels_eV": {"about": "The edges are the highest filled and lowest empty levels on the mesh, from the vacuum over the top face. The whole slab's are often states of its untreated back, so the upper half's take only levels with a third or more of their weight above about the starting slab's middle, and can jump by 1 eV or more as a level crosses that share. They are a thin slab's, which may be surface states, and aren't the bulk's ionisation energy or electron affinity.", "edges": {"r²SCAN+rVV10": {"before": {"whole_slab": [-5.5, -3.78], "upper_half": [-5.5, -3.78]}, "after": {"whole_slab": [-6.61, -4.97], "upper_half": [-7.39, -4.97]}}, "HSE06": {"before": {"whole_slab": [-6.16, -3.3], "upper_half": [-6.16, -3.3]}, "after": {"whole_slab": [-7.37, -4.58], "upper_half": [-8.12, -4.58]}}}, "rise_of_the_vacuum_level_over_the_held_atoms'_potential": {"r²SCAN+rVV10": 1.11, "RPBE": 1.09, "rev-vdW-DF2": 1.04, "HSE06": 1.21}}, "other_structures": {"others_that_r²SCAN+rVV10_relaxed_to_within_0.01_to_0.2_eV_a_cell": 10}, "structure": {"about": "Relaxed in r²SCAN+rVV10, in Cartesian Å, and without its 40 deepest atoms.", "cell": [[11.005, 0.0, 0.0], [0.0, 11.005, 0.0], [0.0, 0.0, 27.0]], "added": ["F 8.27 2.73 11.74", "F 2.71 8.27 11.72", "F 0.07 5.48 11.68", "F 9.62 1.39 9.70", "F 1.37 4.16 9.68", "F 1.36 6.87 9.65"], "others": ["Ti 8.07 2.88 9.99", "Ti 2.93 8.36 9.97", "Ti 10.74 5.51 9.95", "O 1.35 1.44 9.86", "O 6.91 9.69 9.82", "O 4.09 4.14 9.78", "O 6.84 4.18 9.77", "O 9.68 9.69 9.77", "O 4.12 1.35 9.77", "O 6.87 6.94 9.75", "O 4.18 9.64 9.74", "O 9.60 6.91 9.73", "O 4.11 6.88 9.72", "O 6.86 1.41 9.72", "Ti 2.81 2.58 9.69", "Ti 0.09 10.86 9.68", "O 9.60 4.12 9.68", "Ti 5.36 5.49 9.67", "Ti 8.16 8.24 9.67", "O 1.41 9.63 9.66", "Ti 5.61 0.01 9.66", "Sr 10.96 2.76 7.94", "Sr 2.67 5.51 7.91", "Sr 0.03 8.18 7.90", "Sr 8.30 0.04 7.90", "Sr 8.22 5.46 7.87", "O 2.73 2.71 7.87", "O 0.03 0.07 7.86", "O 8.22 8.32 7.86", "O 5.48 5.51 7.85", "O 5.54 0.00 7.85", "O 0.01 5.52 7.85", "Sr 5.53 2.74 7.84", "Sr 5.46 8.23 7.84", "O 8.22 2.76 7.84", "O 2.77 8.24 7.83", "Sr 2.77 10.93 7.83", "Ti 11.00 5.44 5.97", "Ti 8.27 2.71 5.97", "Ti 2.74 8.19 5.96", "O 4.02 4.24 5.92", "O 1.29 4.04 5.92", "O 9.54 9.75 5.92", "O 4.21 1.49 5.92", "O 9.70 7.01 5.91", "O 6.96 6.83 5.91", "O 1.28 9.58 5.91", "O 9.73 1.49 5.91", "O 4.05 9.75 5.90", "O 9.53 4.25 5.90", "O 6.77 4.08 5.90", "Ti 2.73 2.68 5.88", "O 1.46 6.81 5.88", "Ti 10.99 10.94 5.88", "Ti 8.25 8.19 5.88", "O 4.23 6.98 5.88", "O 6.95 1.31 5.88", "O 6.79 9.57 5.88", "Ti 5.46 5.44 5.87", "O 1.48 1.30 5.86", "Ti 5.52 10.95 5.86"]}, "run_times": ["r²SCAN+rVV10 relaxation of the starting surface in our DFT code, with other functionals' single points (104 atoms): 1,175 s on 16 vCPUs (Intel Xeon).", "r²SCAN+rVV10 relaxations of a gas in our DFT code, with other functionals' single points, 6 runs (2 to 5 atoms): 143 to 1,851 s each on 8 vCPUs (AMD EPYC, Intel Xeon).", "relaxations with the treatment undone, on the learned potential PET-MAD-S (1.6): 144 s on 16 vCPUs (AMD EPYC 9755).", "HSE06 single points in our DFT code, from r²SCAN+rVV10's states, 2 runs (104 to 107 atoms): 51 to 113 s each on one H100.", "basin hopping on the learned potentials PET-MAD-XS and PET-MAD-S (1.6), 2 runs (107 atoms): 1,370 to 1,657 s each on 16 vCPUs (AMD EPYC, Intel Xeon).", "random changes to structures, with no calculation: 8 s on 4 vCPUs (AMD EPYC).", "relaxations with a learned potential, and not DFT, 3 runs (107 atoms): 2 to 27 s each on one shared H100.", "r²SCAN+rVV10 relaxations of a coverage's candidates in our DFT code, with other functionals' single points (107 atoms): 5,204 s on 16 vCPUs (Intel Xeon).", "r²SCAN+rVV10 relaxations of the surfaces that products leave behind, in our DFT code, with other functionals' single points (102 atoms): 1,897 s on 16 vCPUs (Intel Xeon 6975P-C)."]}